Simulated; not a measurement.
{"formula": "Sr2Zn4Ga3Ge", "space_group": "P-4m2", "property": "Bader charges", "method": {"name": "r²SCAN, with Bader's analysis of the density", "program": "our DFT code", "known_error": "In our tests on over 100 crystals, our DFT code's and VASP's mean charges of an element differed by 0.01 e in the median, and by about 0.3 e at most, in perchlorates, where our DFT code's match a calculation with all the electrons."}, "notes": ["Sites are numbered by element in the order of the structure's list, and are given only where an element's atoms differ by 0.05 e or more.", "A Bader charge is not an oxidation state: in a salt it's usually smaller, and in an alloy it also counts how the atoms share the space.", "Our own script averages the atoms' charges, and gives any maximum of the density on a bond between two like atoms of a non-metal or metalloid to those atoms.", "Electrons between the atoms, as in an electride, count as an atom's unless the density has a maximum there."], "structure": {"cell": {"a": 4.336, "c": 10.754}, "sites": [["Sr", "2g", 0, 0.5, 0.2493], ["Zn", "1a", 0, 0, 0], ["Zn", "1b", 0.5, 0.5, 0], ["Zn", "2g", 0, 0.5, 0.6348], ["Ga", "1c", 0.5, 0.5, 0.5], ["Ga", "2g", 0, 0.5, 0.8696], ["Ge", "1d", 0, 0, 0.5]], "relaxed_in": "r²SCAN", "starting_structure": "a calculated one from the Alexandria database"}, "values": {"mean_charges_e": {"Sr": 1.37, "Zn": -0.21, "Ga": -0.44, "Ge": -0.6}, "charges_of_unlike_sites_e": {"Zn1": -0.17, "Zn2": -0.17, "Zn3": -0.24, "Ga1": -0.24, "Ga2": -0.54}, "mean_basin_volumes_Å3": {"Sr": 19.0, "Zn": 18.7, "Ga": 21.9, "Ge": 23.6}}, "ground_state": {"method": "r²SCAN", "program": "our DFT code", "energy_above_hull_meV_per_atom": 50, "magnetic_order": "none"}, "run_times": {"this_property": ["Our DFT code, r²SCAN single point with Bader charges (10 atoms, 432 k-points): 35 s on 4 vCPUs (AMD EPYC)."]}}